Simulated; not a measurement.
{"formula": "Rb2Pt3S4", "space_group": "Fmmm", "property": "lattice thermal conductivity", "of": {"temperature_K": 300}, "method": {"name": "the phonons' Boltzmann equation with three-phonon, four-phonon and isotope scattering, and wave-like tunnelling between branches, on forces from r²SCAN+rVV10", "program": "The DFT code, phono3py 4.13 and FourPhonon 1.3, with our own scripts for the force constants", "known_error": "In our test of r²SCAN near 300 K on 44 crystals that are bonded in three dimensions, it lay typically 13% above single crystals' measured values and 50% above polycrystals', and one in ten was off by a factor of 2."}, "notes": ["The conductivity is a mean over directions, for the perfect lattice as it is at 0 K, whether or not that survives to this temperature.", "The force constants were fitted to the forces in 132 randomly displaced supercells, with Born charges found by perturbation theory with r²SCAN.", "The strongest bonds set the cubic forces' share, which says little of a loosely held atom.", "The carriers' medians are weighted by the heat that each mode carries, and that of the free path needn't be the product of the other two. These medians follow whichever modes still carry the heat, so more scattering can raise them.", "The carriers' speed along a direction is only its part that way, and the figures that name no direction are of the mean.", "Branches are counted from the lowest at each wavevector.", "The phonons' mesh has 1,100 wavevectors, and a listed mode's share of the heat is that of all its equivalent wavevectors together. The modes nearest Γ also stand for the longer waves that the mesh misses, so their shares, and those of the lowest frequencies, depend on the mesh. The four-phonon rates are sampled at random, so the lifetime and share of a mode that is scattered mostly that way can be far off.", "Tunnelling between branches is in the conductivity, and is left out of the shares of the heat and of the medians.", "An element's sites are numbered in the order in which the structure lists them.", "Wavevectors q are in the reciprocal axes of the conventional cell.", "The values leave out spin–orbit coupling.", "The remaining notes are on the crystal's structure and ground state.", "The gap in r²SCAN+rVV10 is typically 20 to 30% too narrow, by our tests."], "structure": {"cell": {"a": 6.344, "b": 10.894, "c": 12.715}, "sites": [["Rb", "8i", 0, 0, 0.3479], ["Pt", "4a", 0, 0, 0], ["Pt", "8e", 0.25, 0.25, 0], ["S", "16m", 0, 0.1671, 0.1172]], "relaxed_in": "r²SCAN+rVV10", "starting_structure": "a measured one from the Crystallography Open Database"}, "values": {"conductivity_W_per_m_K": 2.5, "conductivity_by_axis_W_per_m_K": {"a": 3.7, "b": 3.1, "c": 0.6}, "isotopically_pure_conductivity_W_per_m_K": 2.5, "conductivity_in_100_nm_grains_W_per_m_K": 2.0, "conductivity_by_axis_within_one_100_nm_grain_W_per_m_K": {"a": 3.1, "b": 2.6, "c": 0.46}, "frequency_below_which_heat_is_carried_in_100_nm_grains_cm-1": {"50%": 68, "90%": 159}, "percent_of_heat_by_the_lowest_three_branches_in_100_nm_grains": 46, "lattice_thermal_diffusivity_mm2_per_s": 1.6, "isochoric_heat_capacity_MJ_per_m3_K": 1.57, "heat_carriers": {"median_free_path_nm": 12, "median_speed_km_per_s": 1.5, "median_lifetime_ps": 8.3, "percent_of_heat_capacity_that_carries_half_the_heat": 5.3}, "heat_carriers_along_the_best_direction": {"median_speed_km_per_s": 1.3, "median_lifetime_ps": 8.6, "percent_of_heat_capacity_that_carries_half_the_heat": 3.5}, "heat_carriers_along_the_worst_direction": {"median_speed_km_per_s": 0.82, "median_lifetime_ps": 14, "percent_of_heat_capacity_that_carries_half_the_heat": 0.45}, "frequency_below_which_heat_is_carried_cm-1": {"50%": 49, "90%": 155}, "percent_of_heat_by_frequency_cm-1": {"0 to 50": 51, "50 to 100": 23, "100 to 150": 15, "150 to 200": 5, "200 to 250": 0, "250 to 300": 2, "over 300": 4}, "percent_of_heat_by_branch": {"1": 13, "2": 16, "3": 22, "4": 1, "5": 2, "6": 1, "7 to 27": 45}, "modes_that_carry_the_most_heat": [{"branch": 3, "at": "q = (0, 1/5, 0)", "equivalent_wavevectors": 2, "frequency_cm-1": 21, "speed_km_per_s": 3.3, "lifetime_ps": 45, "percent_of_heat": 1.6}, {"branch": 3, "at": "q = (1/11, 1/5, 0)", "equivalent_wavevectors": 4, "frequency_cm-1": 25, "speed_km_per_s": 3.2, "lifetime_ps": 32, "percent_of_heat": 1.6}, {"branch": 3, "at": "q = (1/11, 0, 0)", "equivalent_wavevectors": 2, "frequency_cm-1": 16, "speed_km_per_s": 3.2, "lifetime_ps": 65, "percent_of_heat": 1.6}, {"branch": 3, "at": "q = (1/11, 1/5, 1/5)", "equivalent_wavevectors": 8, "frequency_cm-1": 27, "speed_km_per_s": 3.0, "lifetime_ps": 16, "percent_of_heat": 1.2}, {"branch": 3, "at": "q = (1/11, 0, 1/5)", "equivalent_wavevectors": 4, "frequency_cm-1": 17, "speed_km_per_s": 2.8, "lifetime_ps": 34, "percent_of_heat": 1.2}, {"branch": 3, "at": "q = (2/11, 1/5, 1/5)", "equivalent_wavevectors": 8, "frequency_cm-1": 37, "speed_km_per_s": 3.0, "lifetime_ps": 17, "percent_of_heat": 1.0}, {"branch": 3, "at": "q = (0, 1/5, 1/5)", "equivalent_wavevectors": 4, "frequency_cm-1": 24, "speed_km_per_s": 3.0, "lifetime_ps": 18, "percent_of_heat": 0.8}, {"branch": 3, "at": "q = (2/11, 1/5, 0)", "equivalent_wavevectors": 4, "frequency_cm-1": 36, "speed_km_per_s": 3.1, "lifetime_ps": 20, "percent_of_heat": 0.7}], "heat_capacity_weighted_anharmonic_linewidth_percent_of_frequency": 1.5, "cubic_forces_at_classical_thermal_displacements_percent_of_harmonic": 20, "four_phonon_percent_of_heat_carrying_phonons_scattering": 17, "tunnelling_percent_of_conductivity": 4}, "ground_state": {"method": "r²SCAN+rVV10", "program": "dft", "energy_above_hull_meV_per_atom": 16, "magnetic_order": "none"}, "notes_on_the_results": {"notes": ["The conductivity would be 25% higher without four-phonon scattering, and 2% lower in the relaxation-time approximation.", "Our own correction for the longest sound waves, which phono3py's mesh samples poorly, gives 5% of the conductivity.", "The grains' walls are taken to scatter every phonon. The conductivity in grains includes 0.10 W/(m K) of tunnelling, which was calculated again with the walls' scattering added to the modes' widths. The values by axis within one grain include tunnelling.", "Tunnelling isn't calculated again for the mean values without four-phonon scattering and with one isotope of each element, but is held at 0.10 W/(m K).", "By the fitted force constants, the lowest optical mode at Γ is 58 cm⁻¹, moving the atoms mostly along b, with 100% of its kinetic energy on Rb; and the lowest mode of the waves that double the cell, at the zone-boundary point q = (0, 0, 1), is 18 cm⁻¹, moving the atoms mostly along a, with 75% of its kinetic energy on Pt (51% on Pt2 and 25% on Pt1) and 16% on S. Under 40 cm⁻¹ the fit can be off by tens of cm⁻¹, and can hide a weak instability. A mode can be low because its atoms are heavy, so these shares needn't show which atom is held most loosely.", "A separate calculation of its harmonic spectrum, by frozen waves, found no imaginary mode at its own wavevectors."]}, "run_times": {"this_property": ["Drawing of randomly displaced supercells: 1 s on 4 vCPUs (Intel Xeon).", "r²SCAN+rVV10 single point, 126 runs: from 6 s (27 atoms, 12 k-points) to 18 s (45 atoms, 12 k-points) on 16 vCPUs (AMD EPYC), summing to 22 min.", "r²SCAN+rVV10 single point, 10 runs (27 atoms, 9 k-points): 16 to 21 s each on 4 vCPUs (AMD EPYC), summing to 3.1 min.", "r²SCAN DFPT permittivity and Born charges with their ground state (9 atoms, 105 k-points, further k-points of its own for the field's response): 19 s on 16 vCPUs (AMD EPYC).", "phono3py and FourPhonon, phonon Boltzmann transport with three-phonon scattering and randomly sampled four-phonon processes, after a fit of force constants to given forces (9 atoms, 1,100 three-phonon q-points): 4.6 min on 16 vCPUs (Intel Xeon).", "Together these used 7.4 vCPU-hours."]}}